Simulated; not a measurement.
{"formula": "Ti4ZnSnN2", "space_group": "P-6m2", "property": "optical response and colour of a metal", "method": {"name": "r²SCAN", "program": "dft", "known_error": "In our tests on 21 metals, its reflectance near 633 nm missed the measured one by 4 percentage points in the median, but by 19 to 28 in copper, TiN and AuAl₂, and in an earlier test by 38 in VN."}, "notes": ["The spectrum is that of independent particles, without local fields or spin–orbit coupling. The free electrons' damping isn't calculated, but taken as 0.1 eV. The transitions between bands are smeared by 0.1 eV, and their lifetimes, which would smooth peaks and dips, are left out.", "A reflectance is a flat surface's at normal incidence, and the colour is that of its mirror reflection in daylight. They and ε are means over polarisations. The film is free-standing and has that mean ε, and the sunlight is AM1.5G. The sphere is far smaller than the wavelength, and a value for a range is a mean over photon energy.", "The lowest plasmon is taken as the first energy at which ε₁ rises through zero with an ε₂ under 2, or under 5 if that zero is sharp. The strongest peak of energy loss can lie far higher. Over 8 eV ε₁ often grazes zero, so the plasmon can be many eV wide, and another zero could have counted. Its energy hasn't been tested against measurement."], "structure": {"cell": {"a": 3.059, "c": 13.476}, "sites": [["Ti", "2g", 0, 0, 0.3278], ["Ti", "2h", "1/3", "2/3", 0.1616], ["Zn", "1a", 0, 0, 0], ["Sn", "1d", "1/3", "2/3", 0.5], ["N", "2i", "2/3", "1/3", 0.2424]], "relaxed_in": "r²SCAN", "starting_structure": "a calculated one from the Open Quantum Materials Database"}, "values": {"unscreened_plasma_energy_of_free_electrons_eV": 3.26, "least_unscreened_plasma_energy_over_polarisations_eV": 1.91, "polarisation_of_plasmon_and_onset": "across c", "lowest_plasmon_eV": 15.04, "interband_onset_eV": null, "reflectance_percent": {"450 nm": 49, "550 nm": 53, "633 nm": 54, "650 nm": 54}, "permittivity_at_633_nm": {"ε1": -0.23, "ε2": 20}, "interband_ε2": {"0.5 eV": 60, "0.75 eV": 40, "1 eV": 52, "1.25 eV": 34, "1.5 eV": 23, "2 eV": 20, "3 eV": 12, "5 eV": 12}, "plasmonic_quality_−ε1/ε2_at_633_nm": 0.01, "colour_CIELAB": {"L*": 78, "a*": 1, "b*": 4, "C*": 4}, "sunlight_absorbed_by_an_opaque_piece_percent": 42, "daylight_through_a_10_nm_film_percent": 25, "width_of_hyperbolic_range_eV": 0.0, "absorption_of_a_small_sphere_in_water_um2_per_um3": {"400 to 700 nm": 16, "700 to 1350 nm": 5.1}, "mean_interband_ε2_from_800_to_2500_nm": 41}, "ground_state": {"method": "r²SCAN", "program": "dft", "energy_above_hull_meV_per_atom": 39, "magnetic_order": "none"}, "notes_on_the_results": {"notes": ["The free electrons' plasma energy is 3.26 eV (3.8 across c and 1.9 along c). The plasmon is given for light polarised across c, where the crystal conducts best. That polarisation's ε₁ first rises through zero at 0.69 eV, but with an ε₂ of 41 that is too damped to count as a plasmon. The lowest zero that is sharp, or has little loss, is the plasmon at 15.04 eV. By axis, the lowest plasmons are: none under 8 eV (a zero at 0.69 eV is too damped) across c and 6.92 eV (a zero at 0.49 eV is too damped) along c.", "Up to 8 eV, the mean ε₂ of the transitions between bands has local peaks of 13 at 5.2 eV and 8.2 at 7.3 eV. For light polarised across c, the ε₂ of the transitions between bands is already over 1 at 0.3 eV, the lowest energy that is looked at, so no onset is given. A clear window, in which it stays under 1 just above the plasmon, is looked for only where the plasmon lies under 5 eV.", "At 633 nm, by axis, ε is −0.85 + 21i across c and 1.0 + 19i along c. Depending on the polarisation, it reflects 55% across c and 52% along c, a contrast of 3 points.", "Between 0.5 and 5 eV, a small sphere of it in water absorbs with its most prominent peak at 4.68 eV, where its cross-section for each volume is 43 μm² per μm³ and ε is 0.16 + 9.0i for the polarisation that absorbs most. The sphere's plasmon needs ε₁ near −3.5 and a small ε₂.", "From 2.44 eV to 3.34 eV, ε₁ is negative for one polarisation and positive for another, and that is the widest of several such stretches. But to count as hyperbolic it has to be larger in size than ε₂ in both, and no such range is 0.05 eV wide. Within that stretch it comes nearest at 2.75 eV, where ε is −1.7 + 16i across c and 1.3 + 12i along c."]}, "run_times": {"this_property": ["r²SCAN single point with independent-particle optics (8 atoms, 784 k-points, 98 bands, k·p interpolation between the k-points): 94 s on 4 vCPUs (AMD EPYC)."]}}